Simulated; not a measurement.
{"formula": "C16H20O3", "space_group": "P-1", "property": "relaxed structure and formation energy", "method": {"name": "r²SCAN+rVV10", "program": "dft", "known_error": "On molecular and organic crystals with hydrogen in our tests, none with a Hubbard U, it put 14 formation energies 0.1 eV per atom below their measured enthalpies, and made volumes 5% too small, on average. Its competing phases and elements may have used any of our builds. Put on one zero, their energies agreed within 0.13 meV per atom in nine of ten, but about one magnetic run in fifty ended in another state."}, "notes": ["The hull is built from a list of measured and predicted phases of these elements, in the same method. Most of those were relaxed by a learned potential and then loosely by DFT, which in a few left the potential's cell as it was.", "The formation energy leaves out zero-point energy, which matters with so much hydrogen.", "The cohesive energy is relative to free atoms, and not to free molecules.", "An organic compound can lie far above the hull and still keep, since its bonds change only over high barriers.", "The groups are judged by their atoms' distances, and leave out bonds to metals.", "A label such as C1 counts that element's sites, in the structure's order.", "The formation energy is relative to graphite, H₂ molecules and O₂ molecules.", "Our list of phases has no other structure of this formula, so none was compared.", "In a crystal of molecules, the gap in r²SCAN+rVV10 was typically 35 to 45% narrower than by G₀W₀ in our tests."], "structure": {"cell": {"a": 7.992, "b": 8.562, "c": 10.542, "alpha": 69.08, "beta": 79.37, "gamma": 91.15}, "sites": [["C", "2i", -0.0104, 0.2379, 0.41], ["C", "2i", 0.0406, 0.7639, 0.9435], ["C", "2i", 0.0375, 0.2385, 0.2696], ["C", "2i", 0.0828, 0.7509, 0.8148], ["C", "2i", 0.1032, 0.1996, 0.4966], ["C", "2i", 0.1286, 0.2067, 0.0107], ["C", "2i", 0.1672, 0.7446, 0.0352], ["C", "2i", 0.1873, 0.7204, 0.5408], ["C", "2i", 0.1977, 0.5316, 0.616], ["C", "2i", 0.2071, 0.2175, 0.2175], ["C", "2i", 0.2377, 0.7635, 0.3849], ["C", "2i", 0.252, 0.201, 0.0898], ["C", "2i", 0.2755, 0.1698, 0.452], ["C", "2i", 0.3314, 0.163, 0.8341], ["C", "2i", 0.3446, 0.2232, 0.2967], ["C", "2i", 0.4163, 0.409, 0.2492], ["H", "2i", 0.0645, 0.1816, 0.6052], ["H", "2i", 0.1005, 0.4593, 0.5938], ["H", "2i", 0.1322, 0.6283, 0.1263], ["H", "2i", 0.1686, 0.8469, 0.0742], ["H", "2i", 0.1607, 0.6846, 0.3512], ["H", "2i", 0.1781, 0.495, 0.7282], ["H", "2i", 0.2151, 0.7354, 0.7787], ["H", "2i", 0.2254, 0.8945, 0.3251], ["H", "2i", 0.2803, 0.7903, 0.5698], ["H", "2i", 0.295, 0.7396, 0.9795], ["H", "2i", 0.3221, 0.4958, 0.5781], ["H", "2i", 0.3164, 0.4891, 0.2649], ["H", "2i", 0.3713, 0.7408, 0.3592], ["H", "2i", 0.3294, 0.1487, 0.736], ["H", "2i", 0.3825, 0.1801, 0.0551], ["H", "2i", 0.3757, 0.0505, 0.9034], ["H", "2i", 0.4169, 0.2729, 0.8177], ["H", "2i", 0.4753, 0.4523, 0.139], ["H", "2i", 0.5131, 0.4161, 0.3081], ["H", "2i", 0.4887, 0.9367, 0.6443], ["O", "2i", 0.1601, 0.1845, 0.8885], ["O", "2i", 0.3744, 0.1136, 0.5313], ["O", "2i", 0.4802, 0.1299, 0.2683]], "relaxed_in": "r²SCAN+rVV10", "before_relaxation": {"source": "a measured one from the Crystallography Open Database", "space_group": "P-1", "cell": {"a": 8.285, "b": 8.987, "c": 10.665, "alpha": 68.58, "beta": 78.95, "gamma": 88.87}, "sites": [["C", "2i", 0.0011, 0.2369, 0.4156], ["C", "2i", 0.0215, 0.7638, 0.9378], ["C", "2i", 0.0498, 0.2378, 0.274], ["C", "2i", 0.0648, 0.7545, 0.8086], ["C", "2i", 0.1106, 0.2009, 0.499], ["C", "2i", 0.1443, 0.2162, 0.0153], ["C", "2i", 0.147, 0.7525, 0.0251], ["C", "2i", 0.1737, 0.7257, 0.5357], ["C", "2i", 0.195, 0.5475, 0.6064], ["C", "2i", 0.2154, 0.2232, 0.2208], ["C", "2i", 0.2245, 0.774, 0.3798], ["C", "2i", 0.2611, 0.2114, 0.0926], ["C", "2i", 0.2793, 0.1715, 0.4538], ["C", "2i", 0.3426, 0.1738, 0.8381], ["C", "2i", 0.3471, 0.2286, 0.2994], ["C", "2i", 0.4083, 0.4043, 0.2538], ["H", "2i", 0.0762, 0.1946, 0.5891], ["H", "2i", 0.1205, 0.4871, 0.582], ["H", "2i", 0.1295, 0.6521, 0.1015], ["H", "2i", 0.1361, 0.8387, 0.0585], ["H", "2i", 0.1602, 0.7105, 0.3499], ["H", "2i", 0.1715, 0.5196, 0.7042], ["H", "2i", 0.1747, 0.7426, 0.7756], ["H", "2i", 0.2059, 0.8852, 0.3356], ["H", "2i", 0.2483, 0.7845, 0.5647], ["H", "2i", 0.2555, 0.7595, 0.9712], ["H", "2i", 0.3062, 0.5236, 0.5776], ["H", "2i", 0.318, 0.4662, 0.2735], ["H", "2i", 0.3391, 0.7566, 0.3562], ["H", "2i", 0.3478, 0.1595, 0.7526], ["H", "2i", 0.371, 0.2002, 0.0588], ["H", "2i", 0.378, 0.0796, 0.903], ["H", "2i", 0.4132, 0.2644, 0.8237], ["H", "2i", 0.4528, 0.4453, 0.1569], ["H", "2i", 0.4922, 0.411, 0.3026], ["H", "2i", 0.494, 0.926, 0.654], ["O", "2i", 0.1779, 0.2003, 0.8902], ["O", "2i", 0.372, 0.1105, 0.5329], ["O", "2i", 0.4819, 0.1395, 0.2695]]}}, "values": {"formation_energy_eV_per_atom": -0.211, "energy_above_hull_meV_per_atom": 151, "cohesive_energy_eV_per_atom": 4.79, "band_gap_eV": 2.15, "gap_is_direct": false, "least_direct_gap_eV": 2.26, "density_g_per_cm3": 1.31, "volume_Å3_per_atom": 8.45, "magnetic_order": "none", "covalent_groups_of_non_metals_per_formula_unit": {"C16H20O3": 1}, "dimensions_of_bonding": 0, "is_polar": false, "nearest_neighbours_Å": {"H–O": 0.98, "C–H": 1.08, "C–O": 1.24, "C–C": 1.37}, "neighbours": {"C1, C2, C3 and C10": "3 C at 1.37 to 1.51 Å", "C4, C5 and C12": "1 H at 1.08 Å and 2 C at 1.37 to 1.43 Å (C–C–C 120 to 123°)", "C6 and C13": "1 O at 1.24 to 1.35 Å and 2 C at 1.40 to 1.52 Å", "C7, C9, C11 and C16": "3 H at 1.09 Å and 1 C at 1.50 to 1.55 Å", "C8": "1 H at 1.10 Å and 3 C (1 at 1.51, 1 at 1.52 and 1 at 1.54 Å)", "C14": "3 H at 1.09 Å and 1 O at 1.43 Å", "C15": "1 O at 1.41 Å and 3 C (1 at 1.51, 1 at 1.52 and 1 at 1.55 Å)", "H1, H2, H3, H4, H5, H6, H7, H8, H9, H10, H11, H12, H13, H14, H15, H16, H17, H18 and H19": "1 C at 1.08 to 1.10 Å", "H20": "1 O at 0.98 Å, facing 1 O at 1.93 Å (O–H···O 153°)", "O1": "2 C at 1.35 and 1.43 Å (118° apart)", "O2": "1 C at 1.24 Å", "O3": "1 H at 0.98 Å and 1 C at 1.41 Å"}, "lowest_mixture_of_other_formulas": [{"formula": "CH4", "space_group": "I-43m", "share_of_atoms": 0.449, "formation_energy_eV_per_atom": -0.258, "structure_is_from": "the Materials Project"}, {"formula": "C", "share_of_atoms": 0.321}, {"formula": "H2O", "space_group": "R-3", "share_of_atoms": 0.231, "formation_energy_eV_per_atom": -1.067, "structure_is_from": "the Materials Project"}], "energy_above_that_mixture_meV_per_atom": 151}, "measured": ["Measured at 295 K: a = 8.285 Å, b = 8.987 Å, c = 10.665 Å, α = 68.58°, β = 78.95° and γ = 88.87° (Uzbekov et al., Acta Crystallographica E, 2013; COD 2238543). The relaxed volume is 9.0% smaller. In the measured cell, the relaxed fractional coordinates put every atom but H within 0.22 Å of its measured place, and every H within 0.38 Å. A measured place of H is often rough, above all where it was found with X-rays, which hardly see H and put it too near the atom that it is bonded to."], "notes_on_the_results": {"notes": ["DFT reaches this structure both by itself and after a learned potential has taken the relaxation's first steps. No distortion of lower symmetry was looked for, except any that an order of spins or orbitals brings, so the crystal may be unstable against one.", "Its volume ends 9% smaller than in the measured structure from which it began. The calculation leaves out thermal and zero-point expansion.", "The strongest bonds, judged by their lengths, form separate C₁₆H₂₀O₃ groups, and the shortest contact between those is H–O at 1.93 Å. Between atoms other than H it is O–O at 2.83 Å.", "No moments survive from a start with parallel spins.", "The band gap is indirect, from the zone-boundary point k = (0.5, −0.5, 0) to Γ. The least direct gap lies at the zone-boundary point k = (0, 0.5, 0.5). Here k is in the reciprocal axes of the conventional cell."]}, "run_times": {"relaxation_and_ground_state": ["The learned potential PET-MAD, first guess at the structure, which DFT may not use (78 atoms): 41 s on 4 vCPUs (Intel Xeon).", "r²SCAN+rVV10 single point, 2 runs (78 atoms, 18 k-points, spin-polarised): 17 to 19 s each on 16 vCPUs (AMD EPYC).", "r²SCAN+rVV10 relaxation, 6 runs (78 atoms): from 8 s (12 k-points, 2 steps) to 53 s (18 k-points, 18 steps) on 16 vCPUs (AMD EPYC), summing to 3.0 min.", "r²SCAN+rVV10 single point with band energies, 3 runs (78 atoms, 18 k-points): from 17 s (bands at 30 k-points) to 24 s (bands at 77 k-points) on 16 vCPUs (AMD EPYC), summing to 61 s.", "Together these used 76 vCPU-minutes."]}}